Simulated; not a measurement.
{"formula": "RhSi3P3", "space_group": "P2_1", "property": "dielectric response", "method": {"name": "r²SCAN perturbation theory, at 0 K", "program": "dft", "known_error": "In our tests against measurements, in r²SCAN, electronic permittivities over 5, in transition metals' compounds, were typically 16% too high (12 crystals), and static ones under 20 in those compounds were 13% off (10, mostly measured at room temperature)."}, "notes": ["In our tests on crystals that have gaps under 1.5 eV and no Pb or Bi, the electronic permittivity was up to 40% off.", "The indices and the reflectance, at normal incidence, hold well below the gap and above the vibrations, and the polarisability is by Clausius and Mossotti's relation. A single permittivity is a mean over directions, and the single index and the reflectance follow from the mean electronic permittivity. The principal indices are listed lowest first, and the birefringence is their spread.", "Tensors have x along a and y in the plane of a and b, and a Born tensor is that of the atom at its site's listed position, with a row for each direction of the field. An element's sites are numbered in the structure's order.", "The listed frequencies are harmonic, at Γ and transverse, with each degenerate set given once. Stability away from Γ wasn't calculated.", "The static permittivity is for a cell that keeps its shape, so it leaves out any part from a piezoelectric strain.", "The remaining notes are on the crystal's structure and ground state.", "The gap in r²SCAN is typically 20 to 30% too narrow, by our tests."], "caution": "Some of these results are doubtful; see the notes after them.", "structure": {"cell": {"a": 6.065, "b": 5.865, "c": 13.061, "beta": 90.02}, "sites": [["Rh", "2a", 0.012, 0, 0.3795], ["Rh", "2a", 0.4849, 0.0705, 0.8796], ["Si", "2a", 0.0626, 0.531, 0.9299], ["Si", "2a", 0.0849, 0.3751, 0.4515], ["Si", "2a", 0.1604, 0.5019, 0.1821], ["Si", "2a", 0.3739, 0.9655, 0.715], ["Si", "2a", 0.3719, 0.9456, 0.4279], ["Si", "2a", 0.4683, 0.9487, 0.1727], ["P", "2a", 0.0305, 0.1123, 0.6747], ["P", "2a", 0.1133, 0.1436, 0.9267], ["P", "2a", 0.1304, 0.1136, 0.2111], ["P", "2a", 0.3589, 0.5785, 0.6814], ["P", "2a", 0.4034, 0.6869, 0.9476], ["P", "2a", 0.4386, 0.5535, 0.4301]], "relaxed_in": "r²SCAN", "starting_structure": "a guess, made by putting other elements into another crystal's structure, and relaxing or resizing it with learned potentials"}, "values": {"static_permittivity": 17.6, "electronic_permittivity": 14.9, "ionic_permittivity": 2.61, "refractive_index": 3.87, "principal_refractive_indices": [3.824, 3.85, 3.921], "birefringence": 0.096, "reflectance_below_the_gap": 0.347, "electronic_polarisability_Å3_per_formula_unit": 22.8, "static_permittivity_tensor": [[17.2, 0, -0.1], [0, 18.0, 0], [-0.1, 0, 17.5]], "electronic_permittivity_tensor": [[14.6, 0, -0.1], [0, 14.8, 0], [-0.1, 0, 15.4]], "born_charges_e": [{"site": "Rh1", "mean": -3.91, "tensor": [[-4.12, 0.29, 0.78], [0.48, -4.41, 0.09], [0.6, 0.22, -3.2]]}, {"site": "Rh2", "mean": -3.91, "tensor": [[-3.93, 0.59, -0.72], [0.54, -4.46, -0.25], [-0.53, -0.23, -3.35]]}, {"site": "Si1", "mean": 1.58, "tensor": [[1.57, -0.07, 0.48], [0.01, 1.49, 0.16], [0.36, 0.05, 1.69]]}, {"site": "Si2", "mean": 2.57, "tensor": [[2.53, 0.31, -0.38], [0.4, 2.68, -0.28], [-0.11, -0.49, 2.51]]}, {"site": "Si3", "mean": 2.11, "tensor": [[2.13, -0.36, 0.05], [-0.15, 2.28, -0.33], [0.02, -0.15, 1.92]]}, {"site": "Si4", "mean": 2.26, "tensor": [[2.04, -0.32, -0.19], [-0.21, 2.3, 0.12], [0.03, 0.1, 2.43]]}, {"site": "Si5", "mean": 2.35, "tensor": [[2.39, 0.02, 0.21], [0.13, 2.61, -0.08], [0.03, -0.01, 2.05]]}, {"site": "Si6", "mean": 1.95, "tensor": [[1.89, 0.27, -0.01], [0.11, 1.97, 0.05], [-0.14, -0.05, 1.98]]}, {"site": "P1", "mean": -0.92, "tensor": [[-0.93, 0.3, 0.05], [0.27, -0.63, 0.29], [-0.07, 0.06, -1.21]]}, {"site": "P2", "mean": -0.6, "tensor": [[-0.28, -0.6, 0.22], [-0.36, -0.56, 0.03], [0.22, 0, -0.96]]}, {"site": "P3", "mean": -0.78, "tensor": [[-0.87, -0.06, -0.27], [0.18, -0.75, -0.05], [-0.44, -0.3, -0.73]]}, {"site": "P4", "mean": -0.88, "tensor": [[-0.56, 0.35, -0.41], [0.43, -0.92, 0], [-0.4, -0.05, -1.16]]}, {"site": "P5", "mean": -0.12, "tensor": [[-0.26, -0.12, 0.38], [-0.16, 0.08, 0.18], [0.57, 0.17, -0.18]]}, {"site": "P6", "mean": -1.7, "tensor": [[-1.61, -0.02, -0.2], [0.05, -1.7, 0.16], [-0.14, 0.2, -1.8]]}], "infrared_active_frequencies_cm-1": [107, 108, 115, 116, 139, 141, 145, 166, 170, 171, 178, 185, 186, 195, 198, 201, 211, 214, 224, 225, 230, 230, 232, 234, 246, 248, 250, 254, 258, 264, 266, 278, 279, 281, 288, 291, 303, 312, 312, 314, 319, 324, 334, 336, 342, 350, 361, 362, 381, 386, 397, 403, 404, 412, 415, 421, 427, 428, 432, 433, 434, 438, 441, 442, 447, 454, 457, 460, 463, 470, 473, 474, 479, 485, 487, 490, 499, 504, 507, 511, 514], "permittivity_that_each_adds": [0.0, 0.01, 0.0, 0.01, 0.0, 0.0, 0.04, 0.02, 0.0, 0.0, 0.01, 0.02, 0.01, 0.11, 0.08, 0.01, 0.0, 0.09, 0.11, 0.03, 0.02, 0.06, 0.05, 0.01, 0.05, 0.04, 0.06, 0.1, 0.0, 0.06, 0.07, 0.04, 0.06, 0.0, 0.02, 0.01, 0.01, 0.01, 0.0, 0.01, 0.05, 0.0, 0.0, 0.0, 0.16, 0.13, 0.0, 0.0, 0.0, 0.04, 0.05, 0.0, 0.02, 0.0, 0.0, 0.01, 0.0, 0.0, 0.09, 0.04, 0.01, 0.0, 0.01, 0.17, 0.02, 0.0, 0.01, 0.0, 0.01, 0.02, 0.09, 0.01, 0.1, 0.01, 0.04, 0.04, 0.04, 0.0, 0.01, 0.11, 0.07], "other_optical_frequencies_cm-1": [], "highest_polar_longitudinal_frequency_cm-1": 523}, "ground_state": {"method": "r²SCAN", "program": "dft", "energy_above_hull_meV_per_atom": 26, "magnetic_order": "none"}, "notes_on_the_results": {"notes": ["The k-mesh may be coarse for the vibrations. It wasn't refined further, since a small error in their forces would change the static permittivity by under 4%.", "Of the 2.61 that the ions add to the mean permittivity, 0.17 comes from the vibration at 442 cm⁻¹ (kinetic energy 54% Si and 45% P). The lowest vibration that adds 0.1 or more is at 195 cm⁻¹ (40% Si, 35% P and 25% Rh), and adds 0.11. The polar vibrations' mean frequency, weighted by what each adds and taken over inverse squares, is 293 cm⁻¹. That leaves out those under 185 cm⁻¹, which together add only 0.10.", "The lowest optical vibration's kinetic energy is 37% Rh, 32% P and 31% Si, and the highest one's 56% Si and 44% P.", "The remaining notes are on the crystal's structure and ground state.", "The crystal lies 26 meV per atom above another structure of this formula, one from our own calculations in space group Cm."]}, "run_times": {"this_property": ["r²SCAN DFPT Γ-point phonons, permittivity and Born charges with their ground state (28 atoms, 32 k-points, further k-points of its own for the field's response): 7.0 min on 16 vCPUs (Intel Xeon)."]}}